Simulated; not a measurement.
{"formula": "Ba2IrS", "space_group": "P2_1/m", "property": "plasma frequency and Fermi velocity", "method": {"name": "r²SCAN+rVV10", "program": "The DFT code and BoltzTraP2 26.3.1", "known_error": "In our tests on 28 metals, its plasma frequencies missed the measured ones by 13% in the median and were mostly too high, most of all in the magnets Fe and FeSn, at 1.7 and 2.6 times the measured."}, "notes": ["BoltzTraP2 interpolated the bands from 13243 irreducible k-points. The sums over the Fermi surface are at 300 K, without spin–orbit coupling. The plasma frequency is Drude's, unscreened. All electrons are taken to have one mean free path λ, which isn't calculated. Correlations that make electrons heavier are left out."], "values": {"plasma_frequency_eV": 1.7, "rms_fermi_velocity_1e5_m_per_s": 4.01, "resistivity_times_mean_free_path_1e-16_ohm_m2": 70.9, "lowest_plasma_frequency_eV": 0.47, "highest_plasma_frequency_eV": 2.75, "resistivity_times_mean_free_path_along_best_axis_1e-16_ohm_m2": 28.5, "resistivity_times_mean_free_path_along_worst_axis_1e-16_ohm_m2": 715}, "structure": {"cell": {"a": 6.138, "b": 4.611, "c": 9.06, "beta": 104.89}, "sites": [["Ba", "2e", 0.1463, 0.25, 0.1692], ["Ba", "2e", 0.3069, 0.25, 0.6595], ["Ir", "2e", 0.5603, 0.25, 0.0209], ["S", "2e", 0.7819, 0.25, 0.5901]], "relaxed_in": "r²SCAN+rVV10", "starting_structure": "a calculated one from the Open Quantum Materials Database"}, "ground_state": {"method": "r²SCAN+rVV10", "program": "dft", "energy_above_hull_meV_per_atom": 99, "magnetic_order": "none"}, "notes_on_the_results": {"notes": ["The plasma frequency is 2.75 eV along b, 0.96 along a and 0.47 normal to the ab plane, with a root mean square of 1.70. On their own k-mesh, these sums have 0.21 states per eV and atom at the Fermi level.", "The resistivity times λ is 28.5 × 10⁻¹⁶ Ω m² along b, 171 along a and 715 normal to the ab plane, with a harmonic mean of 70.9."]}, "run_times": {"this_property": ["r²SCAN+rVV10 single point with band energies, 19 runs (8 atoms, 200 k-points): from 8 s (bands at 92 k-points) to 47 s (bands at 1,892 k-points) on 16 vCPUs, summing to 8.4 min.", "BoltzTraP2, band interpolation and Boltzmann transport, 4 runs (8 atoms, 2 bands): from 3 s (92 irreducible k-points) to 13 s (1,744 irreducible k-points) on 4 vCPUs (AMD EPYC), summing to 23 s.", "BoltzTraP2, band interpolation and Boltzmann transport, 2 runs (8 atoms, 2 bands): 46 s (4,582 irreducible k-points) and 10 min (13,243 irreducible k-points) on 32 vCPUs (Intel Xeon).", "Together these used 8.0 vCPU-hours."]}}